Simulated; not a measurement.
{"material": "amorphous SiO₂/largely crystalline HfO₂ with an oxide layer of 50% Mo and 50% Pr", "family": "dipole layers between amorphous silica and largely crystalline hafnia", "design": {"dopant": "Pr", "codopant": "Mo", "share": 50}, "added_cations_1e14_per_cm2": {"Mo": 3.63, "Pr": 3.63}, "method": "Learned potentials made this structure. NEP89 quenched the two films, and PET-MAD relaxed them, and then, with every mass set to 25 u, melted the middle of the stack at 5000 K, held it at 3200 K for 4.5 ps, cooled it to 1400 K in 9 ps and then to 100 K, and relaxed it. r²SCAN in our DFT code at 500 eV (PAW, Γ point, dipole correction) then relaxed it for up to 12 steps, towards 0.12 eV/Å. Atoms tagged 0 stayed where the potentials put them, and those tagged 2 moved as one body. The undoped stacks' and crystalline oxides' values were calculated beforehand in our DFT code, with the same PAW files. A threshold shift is the vacuum step of a blank, which is the same stack with a layer of HfO₂, less this stack's. The learned potential is poor for open 4f shells, so it melted La in place of Pr, and only the DFT relaxation tells the two apart. There Pr is trivalent, with its 4f electrons held in the core, so their levels are left out of the gap.", "check_against_measurements": "This method missed its check: for six elements, differences between mean shifts were 0.32 V off, where 0.25 was allowed and predicting no change gives 0.44. That supports a large change's direction, and not its size. The other quantities are unchecked. No measured shift was compared for Mo. No measured shift was compared for Pr.", "limits": "There is no silicon channel, gate metal or fixed charge, and the layer was put at the interface by hand. The potentials have no explicit long-range electrostatics. PET-MAD's energies favour large dipoles more than r²SCAN's do, so it probably exaggerates differences between layers. The slab's free faces can set its gap. The melt's height is fixed by an assumed volume for each oxide, which the added thickness mostly repeats.", "note": "This is one small glass. Its step scatters from glass to glass by 0.6 to 1.2 V, depending on the layer, so only the mean of many is a prediction. A state's shares are as our DFT code divides it among the atoms, and another division would give other shares.", "caution": "Some of these results are doubtful; see the notes after them.", "zero_of_the_shifts": "The blank only adds HfO₂ to HfO₂, which should shift nothing, yet its vacuum step lies 0.26 ± 0.05 V from that of the stack with no layer, for an unknown cause. So the zero of these shifts is unsure by about that much, and those from the blank were mostly more negative than the measured ones.", "threshold_shift_of_all_cells_V": {"mean": -0.447, "standard_error": 0.077, "cells": 127, "mean_from_the_stack_with_no_layer": -0.185}, "r2SCAN": {"vacuum_step_hafnia_less_silica_eV": -0.104, "slab_gap_eV": 1.554, "highest_filled_state_shares": {"O": 0.96, "Si": 0.0, "Hf": 0.04, "Pr": 0.0, "Mo": 0.0}, "lowest_empty_state_shares": {"O": 0.43, "Si": 0.02, "Hf": 0.0, "Pr": 0.0, "Mo": 0.55}, "threshold_shift_V": -1.576, "largest_force_left_eV_per_angstrom": 0.076, "dopants": {"Mo": {"effective_coordination_number": 4.22, "oxygen_bond_angstrom": 1.806, "share_of_its_oxygens_on_Si": 0.26, "share_of_its_oxygens_on_Hf": 0.47}, "Pr": {"effective_coordination_number": 5.61, "oxygen_bond_angstrom": 2.438, "share_of_its_oxygens_on_Si": 0.45, "share_of_its_oxygens_on_Hf": 0.45}}, "Si_O_Si_bridges": 41, "oxygens_on_one_Si": 14, "O_O_bonds": 0}, "structure_from_the_learned_potentials": {"cell_angstrom": [10.5, 10.5, 30.0], "elements": "O O Si O O Si O Si Si O O O Si O O O O O O O O O O Si O O O O O Si Si O Si Si O O O O Si O O O O Si Si O Si Si Si O O Si Si O Si O O O Si O O O Si O Si O O Si O O O Si O O Hf O O O Hf O Hf O O O O O O Hf O O Hf O O O O O Hf O Hf O Hf O Hf O Hf Hf O Hf Hf Hf O Hf O O Hf O O Hf O Hf O Hf O O O O O O O O Hf Hf O Hf O O O O Hf O Hf O O O Pr O O O O Mo O O O Mo O O O Pr O O O O O Pr O Pr O Mo O Mo", "tags": "10111001000001111011110001100110010111100010001010000010110100100001101012122121121112211211112112221122221222212121212211221221111211122221121211111111111111111111111111", "positions_angstrom": [[6.546, 6.93, 10.875], [4.267, 9.809, 8.694], [8.933, 0.084, 16.349], [1.054, 3.268, 11.895], [1.526, 9.172, 16.739], [1.011, 0.326, 6.647], [6.202, 9.382, 6.773], [10.111, 3.919, 12.415], [4.406, 6.244, 7.115], [1.91, 1.123, 5.545], [3.037, 5.492, 7.506], [6.726, 3.792, 5.086], [10.164, 8.204, 6.534], [1.024, 6.503, 10.07], [0.307, 0.844, 13.125], [1.529, 7.812, 12.324], [7.561, 0.167, 15.468], [7.624, 4.59, 7.504], [2.279, 9.144, 10.3], [5.591, 4.79, 18.637], [3.614, 3.707, 13.764], [3.043, 1.122, 10.007], [8.337, 10.475, 7.764], [10.288, 6.881, 9.075], [7.386, 8.302, 8.812], [1.776, 3.827, 9.226], [8.074, 9.104, 11.202], [5.408, 3.419, 7.367], [9.9, 5.67, 8.069], [2.804, 8.723, 11.806], [5.403, 6.864, 11.998], [10.489, 1.35, 7.352], [3.357, 1.663, 6.072], [1.179, 6.352, 11.694], [8.288, 2.269, 6.432], [9.928, 3.176, 13.86], [2.479, 5.449, 11.971], [3.608, 3.117, 11.357], [7.757, 7.843, 10.3], [9.252, 4.658, 5.582], [2.946, 2.609, 7.353], [0.332, 9.541, 5.921], [3.252, 10.052, 12.587], [2.288, 4.052, 7.681], [7.985, 3.82, 6.114], [8.599, 2.178, 9.068], [7.801, 2.815, 10.375], [4.647, 9.438, 7.153], [2.798, 10.184, 9.211], [0.233, 6.815, 5.899], [1.908, 10.267, 7.871], [6.268, 4.406, 8.357], [8.918, 1.454, 7.67], [4.84, 5.424, 5.75], [3.22, 2.951, 15.167], [10.433, 8.205, 8.148], [10.436, 5.516, 12.391], [6.657, 3.847, 9.813], [7.622, 9.087, 7.427], [9.08, 6.934, 10.146], [4.16, 0.255, 6.3], [5.475, 5.844, 8.324], [0.294, 1.805, 14.392], [4.175, 7.852, 6.906], [10.364, 5.351, 6.537], [8.543, 8.26, 6.374], [1.026, 4.237, 6.68], [3.654, 4.443, 12.323], [5.023, 5.301, 12.227], [4.233, 2.712, 5.156], [8.551, 8.703, 13.937], [5.255, 3.833, 5.771], [0.607, 2.099, 18.679], [6.719, 0.797, 24.854], [6.976, 2.391, 20.815], [6.722, 4.297, 24.864], [1.468, 0.795, 24.854], [8.073, 0.451, 20.707], [2.764, 9.538, 24.485], [0.359, 0.582, 21.217], [5.978, 5.993, 20.585], [9.49, 2.545, 23.095], [5.656, 0.843, 21.23], [7.453, 6.053, 17.105], [3.151, 9.915, 19.921], [9.161, 7.797, 24.907], [6.768, 6.044, 22.902], [6.653, 9.543, 20.785], [5.725, 4.101, 21.27], [6.764, 9.547, 22.897], [1.744, 6.001, 20.569], [6.398, 9.686, 18.738], [1.982, 4.35, 19.36], [5.113, 8.031, 21.164], [6.768, 2.554, 22.9], [1.187, 6.772, 16.603], [9.136, 6.569, 20.579], [1.516, 6.041, 22.902], [2.766, 2.541, 24.488], [6.72, 7.798, 24.856], [0.169, 7.997, 17.899], [9.002, 3.968, 17.795], [8.016, 9.544, 24.481], [4.236, 9.54, 23.095], [0.102, 0.795, 23.381], [8.017, 2.543, 24.485], [3.626, 6.508, 17.6], [8.017, 6.044, 24.487], [2.765, 6.039, 24.49], [0.101, 7.794, 23.381], [3.91, 7.791, 24.912], [4.029, 8.046, 19.263], [3.914, 4.29, 24.914], [8.604, 0.763, 17.779], [5.35, 7.792, 23.384], [0.324, 7.704, 21.286], [4.239, 6.042, 23.102], [9.647, 0.919, 19.563], [1.468, 7.791, 24.857], [0.105, 4.294, 23.385], [5.894, 7.208, 18.896], [10.39, 3.891, 19.276], [9.161, 0.792, 24.906], [9.488, 9.545, 23.089], [9.045, 2.744, 20.283], [3.909, 0.786, 24.908], [1.519, 2.551, 22.901], [0.386, 9.785, 19.013], [0.061, 4.802, 21.173], [6.8, 2.631, 18.851], [1.435, 9.458, 20.785], [5.355, 4.294, 23.389], [3.881, 9.033, 17.442], [3.674, 4.288, 18.241], [10.09, 0.998, 15.635], [4.241, 2.544, 23.101], [1.514, 9.542, 22.898], [9.164, 4.292, 24.908], [5.35, 0.792, 23.382], [7.811, 5.254, 19.911], [7.254, 8.05, 17.76], [1.472, 4.294, 24.863], [7.624, 7.724, 21.107], [9.489, 6.044, 23.098], [8.729, 0.302, 12.321], [0.495, 1.45, 10.148], [7.089, 1.744, 11.341], [8.961, 3.542, 11.327], [8.873, 7.839, 18.917], [2.782, 7.698, 16.455], [1.718, 2.292, 15.016], [9.2, 8.986, 16.696], [0.078, 6.085, 19.08], [6.887, 8.844, 14.293], [4.26, 1.694, 15.208], [3.967, 2.283, 18.21], [6.087, 7.452, 13.378], [4.634, 1.259, 12.769], [4.115, 7.756, 11.629], [1.968, 7.727, 19.417], [6.299, 10.212, 13.299], [3.789, 6.046, 20.223], [3.202, 4.039, 16.331], [2.318, 0.626, 17.859], [6.346, 8.422, 15.948], [5.993, 1.198, 17.267], [6.639, 3.448, 16.368], [1.812, 2.473, 10.437], [3.362, 7.585, 14.866], [7.232, 4.368, 17.721]]}, "structure_after_r2SCAN": {"cell_angstrom": [10.5, 10.5, 30.0], "elements": "O O Si O O Si O Si Si O O O Si O O O O O O O O O O Si O O O O O Si Si O Si Si O O O O Si O O O O Si Si O Si Si Si O O Si Si O Si O O O Si O O O Si O Si O O Si O O O Si O O Hf O O O Hf O Hf O O O O O O Hf O O Hf O O O O O Hf O Hf O Hf O Hf O Hf Hf O Hf Hf Hf O Hf O O Hf O O Hf O Hf O Hf O O O O O O O O Hf Hf O Hf O O O O Hf O Hf O O O Pr O O O O Mo O O O Mo O O O Pr O O O O O Pr O Pr O Mo O Mo", "tags": "10111001000001111011110001100110010111100010001010000010110100100001101012122121121112211211112112221122221222212121212211221221111211122221121211111111111111111111111111", "positions_angstrom": [[6.666, 7.299, 11.077], [4.267, 9.809, 8.694], [8.92, 0.415, 16.102], [1.132, 3.256, 11.872], [1.391, 9.52, 16.5], [1.011, 0.326, 6.647], [6.202, 9.382, 6.773], [10.189, 3.948, 12.378], [4.406, 6.244, 7.115], [1.91, 1.123, 5.545], [3.037, 5.492, 7.506], [6.726, 3.792, 5.086], [10.164, 8.204, 6.534], [1.063, 6.536, 10.014], [0.276, 0.957, 13.171], [1.535, 7.845, 12.3], [7.856, 0.58, 14.887], [7.624, 4.59, 7.504], [2.24, 9.159, 10.28], [5.415, 5.185, 18.392], [3.757, 3.698, 13.468], [3.06, 1.127, 9.976], [8.337, 10.475, 7.764], [10.288, 6.881, 9.075], [7.386, 8.302, 8.812], [1.722, 3.858, 9.194], [8.412, 9.359, 11.003], [5.408, 3.419, 7.367], [9.9, 5.67, 8.069], [2.784, 8.806, 11.804], [5.386, 6.973, 11.968], [10.489, 1.35, 7.352], [3.357, 1.663, 6.072], [1.219, 6.399, 11.637], [8.288, 2.269, 6.432], [10.059, 3.336, 13.877], [2.524, 5.496, 11.877], [3.687, 3.203, 11.083], [7.893, 8.041, 10.32], [9.252, 4.658, 5.582], [2.946, 2.609, 7.353], [0.332, 9.541, 5.921], [3.2, 10.181, 12.506], [2.288, 4.052, 7.681], [7.985, 3.82, 6.114], [8.599, 2.178, 9.068], [7.823, 2.813, 10.388], [4.647, 9.438, 7.153], [2.794, 10.186, 9.212], [0.233, 6.815, 5.899], [1.908, 10.267, 7.871], [6.268, 4.406, 8.357], [8.918, 1.454, 7.67], [4.84, 5.424, 5.75], [3.371, 3.14, 14.968], [10.433, 8.205, 8.148], [10.483, 5.541, 12.3], [6.698, 3.864, 9.807], [7.622, 9.087, 7.427], [9.09, 6.963, 10.15], [4.16, 0.255, 6.3], [5.475, 5.844, 8.324], [0.402, 1.965, 14.392], [4.175, 7.852, 6.906], [10.364, 5.351, 6.537], [8.543, 8.26, 6.374], [1.026, 4.237, 6.68], [3.74, 4.503, 12.063], [5.083, 5.383, 11.909], [4.233, 2.712, 5.156], [8.32, 8.59, 13.81], [5.255, 3.833, 5.771], [0.446, 2.522, 18.417], [6.573, 1.254, 24.608], [6.828, 2.854, 20.574], [6.576, 4.754, 24.618], [1.322, 1.252, 24.609], [7.911, 0.894, 20.423], [2.618, 9.995, 24.24], [0.174, 1.018, 20.951], [5.818, 6.447, 20.355], [9.343, 3.002, 22.849], [5.506, 1.311, 20.982], [7.271, 6.489, 16.86], [2.969, 10.35, 19.663], [9.015, 8.254, 24.661], [6.621, 6.501, 22.657], [6.486, 10.006, 20.566], [5.579, 4.551, 21.022], [6.618, 10.004, 22.651], [1.613, 6.427, 20.303], [6.167, 10.073, 18.532], [1.872, 4.804, 19.042], [4.966, 8.502, 20.924], [6.622, 3.011, 22.655], [1.051, 7.144, 16.32], [8.981, 6.992, 20.362], [1.37, 6.498, 22.657], [2.62, 2.998, 24.242], [6.574, 8.255, 24.61], [0.062, 8.372, 17.664], [8.843, 4.405, 17.56], [7.87, 10.001, 24.235], [4.09, 9.997, 22.849], [-0.044, 1.252, 23.135], [7.87, 3.0, 24.239], [3.478, 6.854, 17.344], [7.87, 6.501, 24.242], [2.619, 6.496, 24.244], [-0.045, 8.251, 23.136], [3.763, 8.248, 24.667], [3.879, 8.499, 19.021], [3.768, 4.747, 24.669], [8.362, 1.072, 17.482], [5.204, 8.249, 23.139], [0.179, 8.144, 21.029], [4.093, 6.499, 22.856], [9.484, 1.345, 19.293], [1.322, 8.248, 24.612], [-0.041, 4.752, 23.139], [5.714, 7.604, 18.649], [10.255, 4.313, 19.026], [9.015, 1.249, 24.66], [9.342, 10.002, 22.843], [8.898, 3.181, 20.021], [3.763, 1.243, 24.662], [1.372, 3.008, 22.656], [0.227, 10.224, 18.748], [-0.064, 5.226, 20.923], [6.663, 3.049, 18.602], [1.256, 9.904, 20.535], [5.209, 4.751, 23.143], [3.722, 9.409, 17.18], [3.556, 4.651, 17.911], [10.29, 1.273, 15.746], [4.095, 3.001, 22.855], [1.368, 9.999, 22.653], [9.018, 4.749, 24.663], [5.204, 1.249, 23.137], [7.648, 5.697, 19.66], [7.134, 8.438, 17.604], [1.326, 4.751, 24.617], [7.462, 8.158, 20.842], [9.343, 6.501, 22.853], [8.646, 0.382, 12.563], [0.511, 1.461, 10.061], [7.054, 1.8, 11.378], [9.017, 3.492, 11.34], [8.763, 8.282, 18.716], [2.654, 8.049, 16.205], [1.89, 2.405, 14.922], [9.095, 9.318, 16.455], [-0.082, 6.49, 18.836], [6.663, 8.828, 14.135], [4.436, 1.901, 15.031], [3.83, 2.642, 17.842], [5.821, 7.321, 13.528], [4.669, 1.381, 12.585], [4.111, 7.864, 11.58], [1.804, 8.155, 19.139], [6.159, 10.112, 13.029], [3.637, 6.549, 20.032], [3.304, 4.4, 15.94], [2.108, 0.984, 17.596], [6.232, 9.067, 15.842], [5.886, 1.554, 17.053], [6.519, 3.857, 16.121], [1.816, 2.474, 10.377], [3.25, 7.982, 14.613], [7.072, 4.78, 17.478]]}, "notes_on_the_results": {"known_limit": "Where our DFT code holds a lanthanide's 4f shell in the core, it uses pslibrary's PAW files with an added f projector. That projector was set by agreement with VASP, so a repeat in VASP isn't wholly independent. "}, "run_times": ["melt and quench of 2 cells with the learned potential PET-MAD, 64 runs (170 atoms): 4,188 to 8,327 s each on 4 vCPUs (AMD EPYC).", "r²SCAN relaxation in our DFT code, 128 runs (170 atoms): 178 to 1,289 s each on 16 vCPUs (AMD EPYC, Intel Xeon).", "HSE06 single point in our DFT code, 4 runs (170 atoms): 519 to 1,327 s each on 16 vCPUs (AMD EPYC, Intel Xeon)."]}